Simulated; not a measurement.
{"formula": "LiLa4AlO8", "space_group": "Cmmm", "property": "relaxed structure and formation energy", "method": {"name": "r²SCAN", "program": "dft", "known_error": "On oxides and halides in our tests, it missed measured formation enthalpies by 0.07 eV per atom and volumes by 1% on average. Its competing phases and elements may have used any of our builds. Put on one zero, their energies agreed within 0.13 meV per atom in nine of ten, but about one magnetic run in fifty ended in another state."}, "notes": ["A learned potential took the relaxation's first steps, and DFT finished it. No distortion of lower symmetry was looked for, except any that an order of spins or orbitals brings, so the crystal may be unstable against one.", "The hull is built from a list of measured and predicted phases of these elements, in the same method. Most of those were relaxed by a learned potential and then loosely by DFT, which in a few left the potential's cell as it was.", "A label such as La1 counts that element's sites, in the structure's order.", "The formation energy is relative to bcc Li, double hcp La, fcc Al and O₂ molecules.", "Our list of phases has no other structure of this formula, so none was compared.", "The relaxed crystal is itself among the listed phases, one from the Materials Project.", "The gap in r²SCAN is typically 20 to 30% too narrow, by our tests."], "structure": {"cell": {"a": 5.336, "b": 12.695, "c": 5.352}, "sites": [["Li", "2a", 0, 0, 0], ["La", "4i", 0, 0.3636, 0], ["La", "4j", 0, 0.1362, 0.5], ["Al", "2c", 0.5, 0, 0.5], ["O", "4i", 0, 0.1804, 0], ["O", "4j", 0, 0.3316, 0.5], ["O", "8o", 0.2569, 0, 0.2608]], "relaxed_in": "r²SCAN", "before_relaxation": {"source": "a calculated one from the Materials Project", "space_group": "Cmmm", "cell": {"a": 5.383, "b": 12.696, "c": 5.395}, "sites": [["Li", "2a", 0, 0, 0], ["La", "4i", 0, 0.3629, 0], ["La", "4j", 0, 0.1361, 0.5], ["Al", "2c", 0.5, 0, 0.5], ["O", "4i", 0, 0.1804, 0], ["O", "4j", 0, 0.3296, 0.5], ["O", "8o", 0.2574, 0, 0.2608]]}}, "values": {"formation_energy_eV_per_atom": -3.471, "energy_above_hull_meV_per_atom": 9, "cohesive_energy_eV_per_atom": 6.59, "band_gap_eV": 2.77, "gap_is_direct": false, "least_direct_gap_eV": 2.96, "density_g_per_cm3": 6.57, "volume_Å3_per_atom": 12.95, "magnetic_order": "none", "dimensions_of_bonding": 3, "is_polar": false, "nearest_neighbours_Å": {"Al–O": 1.82, "Li–O": 1.96, "La–O": 2.33}, "neighbours": {"Li": "6 O (4 at 1.96 and 2 at 2.29 Å) [LiO₆ octahedron, uneven bonds]", "La1 and La2": "9 O at 2.33 to 2.73 Å", "Al": "6 O (4 at 1.82 and 2 at 2.14 Å) [AlO₆ octahedron, uneven bonds]", "O1": "1 Li at 2.29 Å and 5 La (1 at 2.33 and 4 at 2.73 Å)", "O2": "1 Al at 2.14 Å and 5 La (1 at 2.48, 2 at 2.70 and 2 at 2.71 Å)", "O3": "1 Al at 1.82 Å, 1 Li at 1.96 Å and 4 La (2 at 2.55 and 2 at 2.57 Å)"}, "shortest_distances_of_other_pairs_Å": {"La–Al": 3.18, "Li–La": 3.18, "La–La": 3.46, "Li–Al": 3.78}, "lowest_mixture_of_other_formulas": [{"formula": "La2O3", "space_group": "P-3m1", "share_of_atoms": 0.571, "formation_energy_eV_per_atom": -3.683, "structure_is_from": "the Materials Project"}, {"formula": "LaAlO3", "space_group": "R-3c", "share_of_atoms": 0.286, "formation_energy_eV_per_atom": -3.617, "structure_is_from": "the Materials Project"}, {"formula": "Li5AlO4", "space_group": "Pbca", "share_of_atoms": 0.143, "formation_energy_eV_per_atom": -2.396, "structure_is_from": "the Materials Project"}], "energy_above_that_mixture_meV_per_atom": 9}, "notes_on_the_results": {"notes": ["Through its 6 O, Li shares faces with 8 La, and corners with 2 La and 4 Al. Through its 9 O, La1 shares faces with 2 Li, 5 La and 2 Al, edges with 4 La, and corners with 1 Li and 8 La. Through its 9 O, La2 shares faces with 2 Li, 5 La and 2 Al, edges with 4 La, and corners with 8 La and 1 Al. Through its 6 O, Al shares faces with 8 La, and corners with 4 Li and 2 La.", "No moments survive from a start with parallel spins.", "The band gap is indirect, from a point near k = (0, 0, 0.17) to the zone-boundary point k = (0, 1, 0). The least direct gap lies at the zone-boundary point k = (0, 1, 0). Here k is in the reciprocal axes of the conventional cell."]}, "run_times": {"relaxation_and_ground_state": ["The learned potential PET-MAD, first guess at the structure, which DFT may not use (14 atoms): 12 s on 4 vCPUs (Intel Xeon).", "r²SCAN single point, 2 runs (14 atoms): 8 s (200 k-points) and 14 s (75 k-points, spin-polarised) on 4 vCPUs.", "r²SCAN relaxation (14 atoms, 75 k-points, 6 steps): 8 s on 4 vCPUs (AMD EPYC 9R45).", "r²SCAN single point with band energies, 2 runs (14 atoms, 75 k-points): 20 s (bands at 63 k-points) and 24 s (bands at 11 k-points) on 4 vCPUs (Intel Xeon).", "Together these used 5.7 vCPU-minutes."]}}